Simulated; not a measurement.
{"formula": "Rh3Tl2S2", "space_group": "R-3m", "property": "electron–phonon coupling and superconductivity", "method": {"name": "Harmonic phonons and their coupling to the electrons by linear response in r²SCAN, without spin–orbit coupling, and then the isotropic Eliashberg equations, with an assumed μ* of 0.13, the conventional value (arXiv:cond-mat/9604124), which we take at the phonons' root mean square energy", "program": "dft", "known_error": "In our tests on 39 superconductors it gave 0.3 to 5.5 times the measured transition temperature, and typically 1.3 times, on 20 its λ was typically 1.5 times the value inferred from experiment, and a few metals that hardly superconduct, or don't, got transitions of up to 12 K."}, "notes": ["The mesh of phonons stands for a supercell 11 Å wide. The electrons' smearing of 0.4 eV, with which the phonons were calculated, can hide a weak charge-density wave. For the sums over the Fermi surface, the phonons and their coupling were interpolated onto a much denser mesh.", "Spin–orbit coupling is left out, which may matter with Tl.", "Our own script gets the gap at 0 K, which is Δ and not 2Δ, from the isotropic transition by Mitrović's fit, the coherence length from that gap, and the penetration depth from λ and the plasma energy, as means over directions for a crystal without defects."], "caution": "Some of these results are doubtful; see the notes after them.", "values": {"electron_phonon_coupling_lambda": 0.68, "lambda_by_the_element_that_moves": {"Rh": 0.35, "Tl": 0.24, "S": 0.09}, "three_lowest_branches_share_of_lambda_percent": 20, "most_strongly_coupled_share_of_the_zone_that_gives_half_of_lambda_percent": 38, "superconducting_temperature_K": 2.9, "superconducting_temperature_at_other_mu_star_K": {"0.10": 4.0, "0.16": 2.0}, "superconducting_temperature_anisotropic_K": 3.3, "superconducting_temperature_by_mcmillans_formula_K": 3.2, "superconducting_temperature_by_allen_and_dynes_formula_K": 3.3, "superconducting_gap_meV": 0.45, "gap_spread_percent": 39, "london_penetration_depth_nm": 86, "coherence_length_nm": 89, "sommerfeld_coefficient_with_phonon_enhancement_mJ_per_K2_per_mol_of_formula_units": 17, "states_of_both_spins_at_fermi_level_per_eV_per_atom": 0.62, "plasma_energy_eV": 3.0, "root_mean_square_fermi_speed_1e6_m_per_s": 0.32, "coupling_weighted_logarithmic_mean_phonon_energy_meV": 12, "coupling_weighted_root_mean_square_phonon_energy_meV": 16, "lambda_times_mean_square_phonon_energy_meV2": 180, "phonon_energy_below_which_half_of_lambda_lies_meV": 10, "highest_phonon_energy_meV": 50}, "structure": {"cell": {"a": 5.689, "c": 14.077}, "sites": [["Rh", "9d", 0.5, 0, 0.5], ["Tl", "3a", 0, 0, 0], ["Tl", "3b", 0, 0, 0.5], ["S", "6c", 0, 0, 0.2805]], "relaxed_in": "r²SCAN", "starting_structure": "a calculated one from the Materials Project"}, "ground_state": {"method": "r²SCAN", "program": "dft", "energy_above_hull_meV_per_atom": 0, "magnetic_order": "none"}, "notes_on_the_results": {"notes": ["The density of states is averaged over much less than 0.1 eV, and a mean over that range differs from it.", "The anisotropic transition temperature is from equations that let the gap vary over the Fermi surface, and follow the density of states away from the Fermi level. At a quarter of that temperature, the middle 90% of the states at the Fermi level have gaps of 0.38 to 0.57 meV, a spread of 39% of their mean.", "With an eighth of the points on the mesh for the Fermi surface, λ comes out within 1%, and the transition within 0.1 K. The full mesh's density of states is within 3% of the converged one. The phonons' own mesh wasn't refined."]}, "run_times": {"this_property": ["r²SCAN single point, 2 runs (7 atoms): 5 s (4×4×4 k-mesh) and 14 s (9×9×9 k-mesh) on 4 vCPUs (Intel Xeon).", "r²SCAN relaxation (7 atoms, 7×7×7 k-mesh, 3 steps): 13 s on 4 vCPUs (Intel Xeon).", "r²SCAN DFPT electron–phonon coupling with its ground state, Boltzmann resistivity and Eliashberg equations (7 atoms, 6×6×6 k-mesh, 2×2×2 q-mesh, 16×16×16 fine k- and q-mesh): 27 min on 16 vCPUs (Intel Xeon).", "Together these used 7.2 vCPU-hours."]}}